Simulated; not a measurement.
{"formula": "Ba2AuAl7", "space_group": "P4mm", "property": "relaxed structure and formation energy", "method": {"name": "r²SCAN", "program": "dft", "known_error": "On alloys and other crystals with few anions or none in our tests, it missed measured formation enthalpies by 0.05 eV per atom and volumes by 1.5% on average."}, "notes": ["A learned potential took the relaxation's first steps, and DFT finished it. No distortion of lower symmetry was looked for, except any that an order of spins or orbitals brings, so the crystal may be unstable against one.", "The values with spin–orbit coupling rest on a further run, with no atom moved. All the others leave it out.", "The hull is built from a list of measured and predicted phases of these elements, in the same method. Most of those were relaxed by a learned potential and then loosely by DFT, which in a few left the potential's cell as it was.", "In our tests the cohesive energies of 22 transition metals missed by 0.4 eV per atom on average, and a compound carries its elements' errors in proportion.", "The states at the Fermi level are averaged over about 0.1 eV.", "A label such as Ba1 counts that element's sites, in the structure's order.", "The formation energy is relative to bcc Ba, fcc Au and fcc Al."], "caution": "Some of these results are doubtful; see the notes after them.", "values": {"formation_energy_eV_per_atom": -0.392, "energy_above_hull_meV_per_atom": 0, "cohesive_energy_eV_per_atom": 3.66, "band_gap_eV": 0.0, "states_at_fermi_level_per_eV_per_atom": 0.33, "unenhanced_sommerfeld_coefficient_mJ_per_K2_per_mol_of_atoms": 0.77, "density_g_per_cm3": 4.72, "volume_Å3_per_atom": 23.23, "magnetic_order": "none", "formation_energy_with_spin_orbit_eV_per_atom": -0.401, "band_gap_with_spin_orbit_eV": 0.0, "states_at_fermi_level_with_spin_orbit_per_eV_per_atom": 0.32, "dimensions_of_bonding": 3, "is_polar": true, "nearest_neighbours_Å": {"Au–Al": 2.63, "Al–Al": 2.71, "Ba–Al": 3.42}, "neighbours": {"Ba1": "16 Al at 3.46 to 3.69 Å", "Ba2": "12 Al (4 at 3.42, 4 at 3.57 and 4 at 3.61 Å) and 4 Au at 3.53 Å", "Au": "5 Al (4 at 2.63 and 1 at 2.67 Å) and 4 Ba at 3.53 Å", "Al1": "1 Au at 2.67 Å, 4 Al at 2.76 Å and 4 Ba at 3.42 Å", "Al2 and Al3": "5 Al at 2.71 to 2.73 Å and 4 Ba at 3.46 to 3.50 Å", "Al4": "2 Au at 2.63 Å, 6 Al (2 at 2.73 and 4 at 3.20 Å) and 4 Ba (2 at 3.61 and 2 at 3.64 Å) [distorted cuboctahedron]", "Al5": "8 Al (2 at 2.71, 2 at 2.76 and 4 at 3.20 Å) and 4 Ba (2 at 3.57 and 2 at 3.69 Å) [distorted cuboctahedron]"}, "lowest_mixture_of_other_formulas": [{"formula": "BaAl4", "space_group": "I4/mmm", "share_of_atoms": 0.5, "formation_energy_eV_per_atom": -0.28, "structure_is_from": "the Materials Project"}, {"formula": "BaAuAl3", "space_group": "I4mm", "share_of_atoms": 0.5, "formation_energy_eV_per_atom": -0.497, "structure_is_by_analogy": true}], "energy_above_that_mixture_meV_per_atom": -3}, "structure": {"cell": {"a": 4.529, "c": 11.325}, "sites": [["Ba", "1a", 0, 0, 0], ["Ba", "1b", 0.5, 0.5, 0.4991], ["Au", "1a", 0, 0, 0.3688], ["Al", "1a", 0, 0, 0.6044], ["Al", "1b", 0.5, 0.5, 0.1157], ["Al", "1b", 0.5, 0.5, 0.8749], ["Al", "2c", 0.5, 0, 0.2511], ["Al", "2c", 0.5, 0, 0.7431]], "relaxed_in": "r²SCAN", "before_relaxation": {"source": "a guess, made by putting other elements into another crystal's structure, and relaxing or resizing it with learned potentials", "space_group": "P4mm", "cell": {"a": 4.535, "c": 11.222}, "sites": [["Ba", "1a", 0, 0, 0], ["Ba", "1b", 0.5, 0.5, 0.4973], ["Au", "1a", 0, 0, 0.3686], ["Al", "1a", 0, 0, 0.6059], ["Al", "1b", 0.5, 0.5, 0.1161], ["Al", "1b", 0.5, 0.5, 0.8756], ["Al", "2c", 0.5, 0, 0.2492], ["Al", "2c", 0.5, 0, 0.7448]]}}, "notes_on_the_results": {"notes": ["Learned potentials relaxed some other structures of this formula and put them higher, and DFT didn't calculate them, so one may still be lower. The nearest is in space group P-4m2, and is estimated to lie about 40 meV per atom higher.", "The relaxed crystal is itself among the listed phases, one built by analogy with a form of La₂AuGa₇.", "No moments survive from a start with parallel spins."]}, "run_times": {"relaxation_and_ground_state": ["The learned potential PET-MAD, first guess at the structure, which DFT may not use (10 atoms): 20 s on 4 vCPUs (AMD EPYC).", "r²SCAN single point, 4 runs (10 atoms): from 3 s (128 k-points, light settings) to 12 s (128 k-points, spin-polarised, light settings) on 4 vCPUs (AMD EPYC), summing to 35 s.", "r²SCAN relaxation (10 atoms, 192 k-points, 5 steps): 31 s on 16 vCPUs (Intel Xeon).", "r²SCAN single point with band energies (10 atoms, 196 k-points, bands at 93 k-points): 9 s on 16 vCPUs (AMD EPYC).", "r²SCAN single point with density of states (10 atoms, 147 k-points, 1,176-point k-mesh for the density of states): 9 s on 16 vCPUs (Intel Xeon).", "r²SCAN+SOC single point with density of states (10 atoms, 147 k-points, 1,176-point k-mesh for the density of states): 71 s on 16 vCPUs (Intel Xeon).", "Together these used 36 vCPU-minutes."]}}